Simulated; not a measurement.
{"formula": "La3CuSnSe7", "space_group": "P6_3", "property": "point defect", "of": {"defect": "interstitial H"}, "method": {"name": "r²SCAN+rVV10 supercell at one k-point, searched from several starting structures in PBEsol, corrected for its size, and set against HSE06's band edges", "program": "VASP 6.6.1, with our DFT code for the band edges and the permittivity, and pydefect 0.10.1 for the correction", "known_error": "Hydrogen's levels were 0.07 eV from measured ones on average in eight semiconductors; formation energies were 0.5 eV off for Schottky and Frenkel pairs, nearly all in halides, and a like calculation of neutral oxygen vacancies was 0.8 eV off."}, "notes": ["Charges from +1 to −1 were calculated, in a supercell of 48 atoms whose images lie 10.7 Å apart. There, at one mean-value k-point, away from Γ, VASP relaxed twelve defect structures with PBEsol, and then, with r²SCAN+rVV10, the best at each charge that the defect held. A relaxation stops, often at its first step in the second functional, once it is predicted to gain under 4 meV more in the first or 8 meV in the second, and that gain is counted. One that runs out of steps may have up to 50 meV left. The size correction (after Kumagai and Oba) uses a static permittivity of 15.6 to 19.4 by axis.", "H₂ is taken as no richer than at 1000 K and 1 bar, and all else is at 0 K.", "Only its likeliest places were calculated, so a lower one may have been missed. Only the nearest neighbours are listed, so longer bonds may be left out.", "The remaining notes are on the crystal's structure and ground state.", "r²SCAN+rVV10 puts Cu's and Ag's filled d levels too high, so such a compound's gap is typically 0.6 to 1.1 eV too narrow, and can close."], "caution": "Some of these results are doubtful; see the notes after them.", "values": {"host_band_gap_eV": 2.18, "stable_charges": [1, -1], "further_charges_may_be_stable": true, "transition_levels": [{"charges": "+1/-1", "above_valence_band_eV": 1.09, "below_conduction_band_eV": 1.09}], "formation_energy_with_fermi_level_at_valence_band_top_eV": {"+1": 0.79, "-1": 2.98}, "formation_energy_with_fermi_level_in_mid_gap_eV": 1.88, "growth_for_these_energies": {"favours_the_defect": "most", "chemical_potentials_from_elements_at_0_K_eV": {"H": -0.71}, "in_equilibrium_with": ["H₂ gas at 1000 K and 1 bar"]}}, "structure": {"cell": {"a": 10.719, "c": 6.313}, "sites": [["La", "6c", 0.1372, 0.3561, 0], ["Cu", "2a", 0, 0, 0.4624], ["Sn", "2b", "1/3", "2/3", 0.5805], ["Se", "2b", "1/3", "2/3", 0.1865], ["Se", "6c", 0.0858, 0.5702, 0.7452], ["Se", "6c", 0.099, 0.2532, 0.475]], "relaxed_in": "r²SCAN+rVV10", "starting_structure": "a calculated one from the Materials Project"}, "ground_state": {"method": "r²SCAN+rVV10", "program": "our DFT code", "energy_above_hull_meV_per_atom": 0, "magnetic_order": "none"}, "notes_on_the_results": {"notes": ["Aligned by the mean electrostatic potential, HSE06's valence-band top lies 0.35 eV below r²SCAN+rVV10's, and its conduction-band bottom 0.24 eV above r²SCAN+rVV10's, whose gap is 1.59 eV with the supercell's settings. These values leave out spin–orbit coupling, which narrows the ground state's gap by 0.08 eV. Unless it is said below, a deep level stays put while those edges move, so its depth changes by that edge's shift.", "The level (+1/−1) is where those two charges cross, but the charge 0 may be stable between them, since the search for a trapped hole found only one that has at most a quarter of its orbital on any one atom, and whose depth this method can't give. Such a carrier can still be a small polaron that one atom shares with its neighbours. By r²SCAN or r²SCAN+rVV10, with the self-interaction taken out, most that we examined had over two thirds of their orbital on seven atoms. The charge of +1 may not be stable at all, since the state at a charge of 0 may lie lower.", "At a charge of +1, it has 1 Se at 1.56 Å. At a charge of −1, it has 2 La at 2.18 to 2.21 Å and 1 Se at 2.65 Å.", "These further numbers aren't settled. A state at a charge of 0 isn't counted, since a carrier might trap itself more deeply. If it is counted, then by r²SCAN+rVV10's own states, at +1, 0 and −1, the metastable (0/−1) lies 0.56 eV above the valence-band top. At a charge of 0 the search for a trapped hole found one that is bound by 0.57 eV, but only 23% of it lies on its leading atom. The distortion that traps the hole costs 0.63 eV, so that its light would peak at 0.97 eV."]}, "run_times": {"this_property": ["Our DFT code, r²SCAN single point, 2 runs (24 atoms): 25 s (36 k-points) and 38 s (96 k-points) on 4 vCPUs (Intel Xeon 6975P-C).", "Our DFT code, r²SCAN single point with band energies, 3 runs (24 atoms): from 46 s (45 k-points, bands at 4 k-points) to 82 s (36 k-points, bands at 38 k-points) on 4 vCPUs (AMD EPYC), summing to 3.1 min.", "Our DFT code, HSE06 single point with band energies (24 atoms, 36 k-points, bands at 3 k-points): 8.8 min on 32 vCPUs (AMD EPYC).", "Our DFT code, r²SCAN DFPT Γ-point phonons, permittivity and Born charges with their ground state (24 atoms, 45 k-points, further k-points of its own for the field's response): 54 min on 4 vCPUs (AMD EPYC 7R43).", "pydefect, finite-size charge corrections, 19 runs: 2 to 3 s each on 4 vCPUs (AMD EPYC), summing to 50 s.", "Its runs, timed or not, include those on the perfect crystal, and any on an element, but not those behind its hull of competing phases."]}}